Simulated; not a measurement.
{"formula": "Ra2Al2O5", "space_group": "Ima2", "property": "spin–orbit splittings at the band edges", "method": {"name": "r²SCAN with spin–orbit coupling", "program": "dft", "known_error": "In our tests on 11 semiconductors with no atom heavier than tellurium, r²SCAN's split-off energies were typically 5% under the measured ones (in Carrier and Wei, arXiv:cond-mat/0403409), while its gaps are usually too narrow, and its spin splittings have had only one test against measurement (Sakano et al., arXiv:1205.3005)."}, "notes": ["The bands, and so the gap, were made self-consistent with spin–orbit coupling, with no atom moved.", "The ground state's gap with the coupling is from another run, whose band edges were sought in another way.", "Coordinates of k are in the reciprocal axes of the conventional cell.", "The remaining notes are on the crystal's structure and ground state.", "Nearly all the compounds of Ra from which the hull is built are copies of like elements' compounds, so a missing competing phase is likelier than usual.", "The gap in r²SCAN is typically 20 to 30% too narrow, by our tests."], "caution": "The crystal's structure or ground state is in some doubt; see the notes after the results.", "values": {"r²SCAN_gap_without_the_coupling_eV": 3.07, "r²SCAN_gap_with_the_coupling_eV": 2.99, "valence_top_at": "near k = (1, 0.27, 0)", "conduction_bottom_at": "Γ", "valence_spin_splitting_meV": 55, "conduction_spin_splitting_meV": 0, "conduction_spin_splitting_coefficient_α_eV_Å": "under 0.05"}, "structure": {"cell": {"a": 14.656, "b": 6.085, "c": 5.891}, "sites": [["Ra", "8c", 0.12, 0.0145, 0], ["Al", "4a", 0, 0, 0.5246], ["Al", "4b", 0.25, 0.586, -0.0059], ["O", "4b", 0.25, 0.7467, 0.2459], ["O", "8c", 0.0066, 0.7349, 0.2269], ["O", "8c", 0.1392, 0.0329, 0.4898]], "relaxed_in": "r²SCAN", "starting_structure": "a guess, made by putting other elements into a known structure and scaling its cell"}, "ground_state": {"method": "r²SCAN", "program": "dft", "energy_above_hull_meV_per_atom": 210, "magnetic_order": "none"}, "notes_on_the_results": {"notes": ["Without the coupling, neither edge is a threefold level that lies clear of the other bands, so no split-off energy is given.", "Spins at the valence edge: the band's two branches lie 55 meV apart, with their spins along [1 0 0]. The edge is a valley away from the k-points at which time reversal makes them meet, so it has no linear coefficient. Of such points the band comes nearest to the edge at the zone-boundary point k = (0.5, 0.5, 0), 60 meV lower, near which its branches part by 2αk, with α of 0.07 eV Å along [1 3 0], 0.06 along [0 0 1], and under 0.05 at right angles to both.", "Spins at the conduction edge: the band's two branches lie within 1 meV of each other. Near Γ they have no splitting that is linear in k, or one with a coefficient under 0.05 eV Å. The fit gives about 0.007, which is too small to be resolved here.", "The remaining notes are on the crystal's structure and ground state.", "The crystal's relaxation moved far from the starting structure."]}, "run_times": {"this_property": ["r²SCAN+SOC single point with band energies (18 atoms, 32 k-points, with a search for the band edges over many further k-points): 9.2 min on 16 vCPUs (Intel Xeon)."]}}